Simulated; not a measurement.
{"formula": "Bi2MgHfO6", "space_group": "R3", "property": "Seebeck coefficient against doping and temperature", "of": {"carriers": "holes"}, "method": {"name": "Boltzmann equation at a constant relaxation time, on r²SCAN's bands with spin–orbit coupling", "program": "The DFT code and BoltzTraP2 26.3.1", "known_error": "In our only tests with gaps over 1 eV in r²SCAN, on three oxides and TiCoSb, whose gaps reach 2.2 eV, it fell short of all 14 measured coefficients, typically by a third."}, "notes": ["BoltzTraP2 interpolated the bands from 359 k-points that symmetry leaves distinct, and misses further points near the edges by about 1 meV.", "Each mass is that of one parabolic band with as many holes and the same conductivity or Seebeck coefficient.", "The values without an axis are for grains of all orientations side by side.", "While one sign of carrier conducts, the coefficient depends on how the relaxation time changes with energy, and not on its length. The second set of values has scattering in proportion to the density of states, which in doped crystals missed measurements by more, nearly always falling short, and sometimes had the wrong sign.", "Doping only moves the Fermi level in the static crystal's bands, which is crude at 10²¹ per cm³. Phonon drag and polarons are left out, and whether the crystal can be so doped or so heated isn't calculated.", "The remaining notes are on the crystal's structure and ground state.", "With spin–orbit coupling a gap in r²SCAN is usually too narrow, so it needn't be nearer the real one than the gap without."], "caution": "Some of these results are doubtful; see the notes after them.", "structure": {"cell": {"a": 5.723, "c": 14.336}, "sites": [["Bi", "3a", 0, 0, 0], ["Bi", "3a", 0, 0, 0.4974], ["Mg", "3a", 0, 0, 0.7142], ["Hf", "3a", 0, 0, 0.2148], ["O", "9b", 0.0991, 0.3613, 0.7781], ["O", "9b", 0.1048, 0.7502, 0.2783]], "relaxed_in": "r²SCAN", "starting_structure": "a guess, made by putting other elements into a known structure and scaling its cell"}, "values": {"net_doping_per_cm3": [1e+18, 1e+19, 1e+20, 1e+21], "seebeck_coefficient_microvolt_per_K": {"300 K": [796, 598, 400, 205], "600 K": [844, 645, 447, 247], "900 K": [862, 663, 464, 264]}, "seebeck_coefficient_with_scattering_by_density_of_states_microvolt_per_K": {"300 K": [754, 556, 360, 183], "600 K": [851, 653, 455, 261], "900 K": [886, 687, 489, 291]}, "seebeck_coefficient_by_axis_microvolt_per_K": {"a": {"300 K": [796, 597, 399, 204], "600 K": [840, 642, 444, 244], "900 K": [856, 658, 459, 258]}, "c": {"300 K": [803, 604, 406, 211], "600 K": [867, 668, 470, 272], "900 K": [894, 696, 498, 299]}}, "conductivity_over_relaxation_time_1e18_per_ohm_m_s": {"300 K": [0.0086, 0.086, 0.85, 8.0], "600 K": [0.0066, 0.066, 0.66, 6.4], "900 K": [0.0055, 0.055, 0.55, 5.3]}, "conductivity_over_relaxation_time_by_axis_1e18_per_ohm_m_s": {"a": {"300 K": [0.011, 0.11, 1.1, 11], "600 K": [0.0087, 0.087, 0.86, 8.3], "900 K": [0.0071, 0.071, 0.7, 6.8]}, "c": {"300 K": [0.0029, 0.029, 0.29, 2.8], "600 K": [0.0025, 0.025, 0.25, 2.5], "900 K": [0.0024, 0.024, 0.24, 2.4]}}, "fermi_level_below_the_valence_band_top_eV": {"300 K": [-0.18, -0.12, -0.06, 0.01], "600 K": [-0.41, -0.29, -0.17, -0.05], "900 K": [-0.65, -0.47, -0.29, -0.11]}, "conductivity_mass_in_electron_masses": {"300 K": [3.3, 3.3, 3.3, 3.5], "600 K": [4.3, 4.3, 4.3, 4.4], "900 K": [5.1, 5.1, 5.1, 5.3]}, "seebeck_mass_in_electron_masses": {"300 K": [10, 10, 10, 10], "600 K": [7.5, 7.5, 7.5, 7.2], "900 K": [5.8, 5.8, 5.7, 5.5]}, "highest_power_factor_over_relaxation_time_1e10_W_per_m_K2_s": {"300 K": 34, "600 K": 39, "900 K": 37}, "doping_at_that_power_factor_per_cm3": {"300 K": 1e+21, "600 K": 1e+21, "900 K": 1e+21}, "seebeck_coefficient_at_that_power_factor_microvolt_per_K": {"300 K": 205, "600 K": 247, "900 K": 264}, "gap_of_these_bands_eV": 3.07}, "ground_state": {"method": "r²SCAN", "program": "dft", "energy_above_hull_meV_per_atom": 39, "magnetic_order": "none"}, "notes_on_the_results": {"notes": ["The bands have a gap of 3.07 eV, against a gap of 3.54 eV without spin–orbit coupling.", "Within 0.3 eV of their top, the valence bands have maxima at a point near k = (0.37, −0.2, 0.39) (6 valleys, in one spin–orbit branch), at a point near k = (0.3, −0.18, 1.12) (6 valleys, in one spin–orbit branch, 0.01 eV lower), at the zone-boundary point k = (0, 0, 1.5) (one valley, in one spin–orbit branch, 0.03 eV lower), at a point near k = (0.17, −0.01, 1.46) (one valley, in one spin–orbit branch, 0.10 eV lower) and further off at other points. Here k is in the reciprocal axes of the conventional cell. Valleys with a barrier of under 15 meV between them count as one. Where the coupling parts the spins, a valley that is named for a point may lie beside it.", "The highest power factor is sought among the dopings of 10¹⁷ to 10²¹ per cm³ that give the coefficient the carriers' own sign, and leave the Fermi level within 0.5 eV of the gap. At 300, 600 and 900 K it is still rising at one of those limits.", "The remaining notes are on the crystal's structure and ground state.", "Without spin–orbit coupling, a wide gap in r²SCAN of an oxide of Bi is typically within about 10% of the measured edge of absorption."]}, "run_times": {"this_property": ["r²SCAN+SOC single point with band energies, 3 runs (10 atoms, 4×4×4 k-mesh): from 6 s (bands at 32 k-points) to 27 s (bands at 307 k-points) on 16 vCPUs (AMD EPYC), summing to 41 s.", "BoltzTraP2, band interpolation and Boltzmann transport (10 atoms, 16 bands, 359 irreducible k-points): 7 s on 4 vCPUs (AMD EPYC).", "BoltzTraP2, band interpolation and search for valleys (10 atoms, 16 bands, 359 irreducible k-points): 3 s on 4 vCPUs (AMD EPYC).", "Together these used 12 vCPU-minutes."]}}